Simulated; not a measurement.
{"formula": "ZrCoGa", "space_group": "P-62m", "property": "surface energy and work function", "of": {"face": "(1 1 -2 0)", "terminations": ["2 Ga, with 3 Co at 0.93 Å beneath it as cut", "Ga, with 2 Zr at 0.46 Å beneath it as cut"]}, "method": {"name": "r²SCAN on a slab", "program": "dft", "known_error": "In our r²SCAN tests on four faces of Fe and Ni, work functions were 0.25 to 1.0 eV too low, and Fe's mean surface energy matched measurement; other magnets' are untested."}, "notes": ["Those differ slightly, which adds to the error of any difference between the runs, and can by itself fail a check.", "The slab was started in the crystal's magnetic order, and no other was tried at the face.", "The surface stress is rough: in our test on one face of a metal, it went from 0.8 to 1.9 N/m with the mesh and the thickness.", "The moments are sizes, for each element's outermost atoms, however deep those lie. Each is within a sphere whose radius is about 0.4 of its atom's shortest bond, so a change in that bond at the face changes the value by that alone.", "The slab's two sides differ, so its energy and stress are their means, and any pair of numbers is in the order of the terminations.", "The slab is bare and stoichiometric. A learned potential (PET-OMat) chose its cut and starting positions, from which r²SCAN relaxed it, with its middle held. A reconstruction may have been missed, and no other thickness was tried.", "The remaining notes are on the crystal's structure and ground state.", "r²SCAN puts the magnetic metals Cr, Fe and Co too low in energy beside many of their compounds, so one that has been made can seem unstable, most of all where that element is among its competing phases.", "r²SCAN can give a metal moments that are too large, or that the real one lacks, and can choose the wrong order."], "caution": "The crystal's structure or ground state is in some doubt; see the notes after the results.", "values": {"mean_surface_energy_J_per_m2": 2.09, "work_function_eV": [4.29, 3.87], "mean_tensile_surface_stress_averaged_over_directions_N_per_m": 1.6, "outer_atoms_move_out_from_slab_middle_A": [{"Ga": -0.16}, {"Ga": -0.01}], "moment_within_spheres_of_topmost_atoms_μB": [{"Co": {"least": 1.04, "greatest": 1.49}}, {"Co": 0.94}], "their_moment_within_spheres_in_the_crystal_μB": [{"Co": 0.97}, {"Co": 0.97}]}, "structure": {"cell": {"a": 7.006, "c": 3.277}, "sites": [["Zr", "3f", 0.3998, 0, 0], ["Co", "1a", 0, 0, 0], ["Co", "2d", "1/3", "2/3", 0.5], ["Ga", "3g", 0.7348, 0, 0.5]], "relaxed_in": "r²SCAN", "starting_structure": "a calculated one from the Materials Project", "slab": {"atoms": 36, "thickness_A": 14.0, "surface_cell": {"a": 3.28, "b": 12.13, "gamma": 90.0}}}, "ground_state": {"method": "r²SCAN", "program": "dft", "energy_above_hull_meV_per_atom": 5, "magnetic_order": "ferrimagnetic", "kind_of_order_is_decided_in_this_method": false}, "notes_on_the_results": {"notes": ["The cut breaks 25.1 Zr–Ga (2.86 to 2.97 Å), 12.6 Zr–Co (2.70 to 2.80 Å) and 10.1 Co–Ga (2.60 to 2.61 Å) bonds per nm², for the two new faces together.", "Another cut of this face gives 2.11 J/m², as the mean of its two sides.", "The remaining notes are on the crystal's structure and ground state.", "The magnetic order is undecided, since most of the net moment is that of Co spins, alone or in chains or layers, on which the other spins' couplings largely cancel, and no order was obtained that differs only in that these alternate."]}, "run_times": {"this_property": ["The learned potential PET-OMat, first guess at the structure, which DFT may not use (9 atoms): 7 s on 4 vCPUs (Intel Xeon).", "The learned potential PET-OMat, screening and relaxations of candidate slabs, 3 runs (at most 96 atoms): from 48 s (1 face) to 2.7 min (10 faces) on 16 vCPUs, summing to 5.7 min.", "r²SCAN relaxation in a fixed cell (45 atoms, 25 k-points, spin-polarised, cell with vacuum, 8 steps): 11 min on 16 vCPUs (Intel Xeon 6975P-C).", "r²SCAN single point (45 atoms, 49 k-points, spin-polarised, cell with vacuum): 88 min on 16 vCPUs (Intel Xeon).", "r²SCAN single point (9 atoms, 1,615 k-points, spin-polarised): 15 min on 4 vCPUs (Intel Xeon Platinum 8488C).", "r²SCAN single point (9 atoms, 1,372 k-points, spin-polarised): 1.7 min on 16 vCPUs (AMD EPYC).", "r²SCAN relaxation in a fixed cell, 5 runs (spin-polarised, cell with vacuum): from 2.0 min (18 atoms, 66 k-points, 6 steps) to 13 min (72 atoms, 18 k-points, 8 steps) on 16 vCPUs (AMD EPYC), summing to 24 min.", "r²SCAN single point, 8 runs (spin-polarised): from 78 s (9 atoms, 1,496 k-points) to 14 min (72 atoms, 45 k-points, cell with vacuum) on 16 vCPUs (AMD EPYC), summing to 33 min.", "Together these used 44 vCPU-hours.", "These runs were for 6 cuts of its faces together."]}}